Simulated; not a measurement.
{"formula": "Ba4OBr6", "space_group": "P6_3mc", "property": "Seebeck coefficient against doping and temperature", "of": {"carriers": "electrons"}, "method": {"name": "Boltzmann equation at a constant relaxation time, on r²SCAN's bands with spin–orbit coupling and without rVV10", "program": "The DFT code and BoltzTraP2 26.3.1", "known_error": "In our only tests with gaps over 1 eV in r²SCAN, on three oxides and TiCoSb, whose gaps reach 2.2 eV, it fell short of all 14 measured coefficients, typically by a third. Our checks add no k-points between the lines that a note describes, so a value can occasionally be off by several times what they show, above all where many bands cross near an edge, as in a supercell."}, "notes": ["Each mass is that of one parabolic band with as many electrons and the same conductivity or Seebeck coefficient.", "The values without an axis are for grains of all orientations side by side.", "While one sign of carrier conducts, the coefficient depends on how the relaxation time changes with energy, and not on its length. The second set of values has scattering in proportion to the density of states, which in doped crystals missed measurements by more, nearly always falling short, and sometimes had the wrong sign.", "The highest power factor is sought among the dopings of 10¹⁷ to 10²¹ per cm³ that give the coefficient the carriers' own sign, and leave the Fermi level within 0.5 eV of the gap.", "Doping only moves the Fermi level in the static crystal's bands, which is crude at 10²¹ per cm³. Phonon drag and polarons are left out, and whether the crystal can be so doped or so heated isn't calculated.", "The remaining notes are on the crystal's structure and ground state.", "The gap of a halide in r²SCAN+rVV10 is typically 25 to 35% too narrow, by our tests."], "structure": {"cell": {"a": 10.326, "c": 7.861}, "sites": [["Ba", "2b", "1/3", "2/3", 0], ["Ba", "6c", 0.1989, 0.8011, 0.4179], ["O", "2b", "1/3", "2/3", 0.3189], ["Br", "6c", 0.1413, 0.8587, 0.0228], ["Br", "6c", 0.4703, 0.5297, 0.7106]], "relaxed_in": "r²SCAN+rVV10", "starting_structure": "a calculated one from the Materials Project"}, "values": {"net_doping_per_cm3": [1e+18, 1e+19, 1e+20, 1e+21], "seebeck_coefficient_microvolt_per_K": {"300 K": [-606, -411, -232, -83], "600 K": [-708, -509, -314, -127], "900 K": [-748, -550, -352, -158]}, "seebeck_coefficient_with_scattering_by_density_of_states_microvolt_per_K": {"300 K": [-430, -235, -69, -63], "600 K": [-583, -386, -200, -82], "900 K": [-661, -463, -270, -105]}, "seebeck_coefficient_by_axis_microvolt_per_K": {"a": {"300 K": [-581, -386, -206, null], "600 K": [-679, -481, -285, -101], "900 K": [-720, -522, -324, -130]}, "c": {"300 K": [-637, -442, -260, -93], "600 K": [-730, -532, -335, -143], "900 K": [-766, -568, -369, -172]}}, "conductivity_over_relaxation_time_1e18_per_ohm_m_s": {"300 K": [0.022, 0.22, 2.0, 16], "600 K": [0.017, 0.17, 1.6, 14], "900 K": [0.014, 0.14, 1.4, 12]}, "conductivity_over_relaxation_time_by_axis_1e18_per_ohm_m_s": {"a": {"300 K": [0.019, 0.18, 1.6, null], "600 K": [0.011, 0.11, 1.1, 7.8], "900 K": [0.008, 0.08, 0.78, 6.2]}, "c": {"300 K": [0.03, 0.3, 2.9, 29], "600 K": [0.028, 0.28, 2.8, 27], "900 K": [0.025, 0.25, 2.5, 24]}}, "fermi_level_above_the_conduction_band_bottom_eV": {"300 K": [-0.1, -0.04, 0.03, 0.13], "600 K": [-0.29, -0.17, -0.04, 0.11], "900 K": [-0.49, -0.31, -0.13, 0.08]}, "conductivity_mass_in_electron_masses": {"300 K": [1.3, 1.3, 1.4, 1.8], "600 K": [1.7, 1.7, 1.7, 2.0], "900 K": [2.0, 2.0, 2.1, 2.3]}, "seebeck_mass_in_electron_masses": {"300 K": [2.4, 2.4, 2.7, 2.9], "600 K": [2.6, 2.6, 2.6, 2.4], "900 K": [2.4, 2.4, 2.4, 2.2]}, "highest_power_factor_over_relaxation_time_1e10_W_per_m_K2_s": {"300 K": 13, "600 K": 25, "900 K": 31}, "doping_at_that_power_factor_per_cm3": {"300 K": 4e+20, "600 K": 6e+20, "900 K": 7e+20}, "seebeck_coefficient_at_that_power_factor_microvolt_per_K": {"300 K": -143, "600 K": -173, "900 K": -184}, "gap_of_these_bands_eV": 5.07}, "ground_state": {"method": "r²SCAN+rVV10", "program": "dft", "energy_above_hull_meV_per_atom": 0, "magnetic_order": "none"}, "notes_on_the_results": {"notes": ["The bands have a gap of 5.07 eV, against a gap of 5.09 eV without spin–orbit coupling. Without spin–orbit coupling the ground state has a narrower gap, of 4.98 eV, but these bands' own was kept.", "Within 0.3 eV of their bottom, the conduction bands have minima at Γ (one valley), at M (3 valleys, 0.03 eV higher), at Γ (one valley, shared by 2 bands, 0.09 eV higher) and at K (2 valleys, 0.23 eV higher). Valleys with a barrier of under 15 meV between them count as one. Where two bands cross, the interpolation can make the crossing look like a valley.", "The sums count the calculated bands' states within 1.2 eV of the band edges, with BoltzTraP2's limit on the Fermi function's argument (fd._FD_XMAX) set to 60. For the second set, our script finds the mean squared velocity at each energy in bins of 0.005 meV, on up to eight randomly shifted k-meshes.", "BoltzTraP2 interpolated the bands from 134 k-points that symmetry leaves distinct, and misses further points near the edges by about 1 meV. The crystal's lattice planes lie up to 8.9 Å apart, so each k-point near a band edge was put on a line of 16 across the zone, at right angles to those planes. As a check, the sums were repeated with lines of half as many, with other random shifts. That changes the given tables of Seebeck coefficients and conductivities by 3% or less, with a coefficient's size taken as at least 86 μV/K and at most 500. Any that it changes by over 5%, or doesn't give, is null, as is an axis's coefficient wherever its conductivity is. So is any mass or power factor that rests on one, or itself changes by over 10%, or whose best doping isn't settled."]}, "run_times": {"this_property": ["r²SCAN single point, 2 runs (22 atoms): 23 s (3×3×3 k-mesh) and 39 s (80 k-points) on 4 vCPUs (AMD EPYC).", "r²SCAN single point with band energies, 2 runs (22 atoms, 3×3×3 k-mesh): 15 s (bands at 17 k-points) and 20 s (bands at 25 k-points) on 16 vCPUs (AMD EPYC).", "r²SCAN+SOC single point with band energies, 3 runs (22 atoms, 3×3×3 k-mesh): from 54 s (bands at 12 k-points) to 2.9 min (bands at 49 k-points) on 16 vCPUs (Intel Xeon), summing to 4.8 min.", "r²SCAN+SOC single point with band energies (22 atoms, 3×3×3 k-mesh, bands at 104 k-points): 7.0 min on 16 vCPUs (Intel Xeon).", "BoltzTraP2, band interpolation and Boltzmann transport, 2 runs (22 atoms, 68 bands): 51 s (67 irreducible k-points) and 57 s (134 irreducible k-points) on 4 vCPUs (Intel Xeon).", "BoltzTraP2, band interpolation and search for valleys (22 atoms, 68 bands, 36 irreducible k-points): 3 s on 4 vCPUs (AMD EPYC).", "Together these used 3.5 vCPU-hours."]}}